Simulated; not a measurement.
{"formula": "PuHBr4", "space_group": "P-1", "property": "orbital make-up of the electronic states", "method": {"name": "r²SCAN+rVV10, with Löwdin's projections of the states", "program": "our DFT code", "known_error": "In our tests on 61 crystals, our DFT code and VASP agreed within 0.05 eV on a centre and 1 point on a share nine times in ten, but another choice of orbitals often changes a share by 10 to 60% of itself, and typically moves a centre by 0.1 eV, or by 0.3 for an early metal's d and 0.7 for a metal's p."}, "notes": ["Our DFT code projects the states on free atoms' orbitals, made orthogonal by Löwdin's method, and our own script averages over energy, so counts and shares are approximate.", "A shell's centre is the mean energy of the middle 80% of its filled states, over all its element's atoms, and its marks are the means around their 10% and 90% points. Its count includes its share of the bonds, so a formally empty shell has one too.", "Energies are from the valence-band top, and states are counted down to −12 eV, or −17 for Pu 6d and Br 4p. A shell may have gaps between its marks, so its centre is a mean and needn't be a level. Weight in a distant band can pull a mark far out, and the centre too.", "In reality the 5f states of Pu are much changed by spin–orbit coupling and by correlation, which are left out, so their figures are only a rough guide.", "The shares of the highest filled and the lowest empty state are means over any states that are degenerate with them. Those within 0.3 eV can differ, since a flatter band nearby can outweigh that state.", "The rest of the states lies in shells that aren't named, such as most elements' outer s, or in no orbital, as between the atoms. Most metals' empty p shells aren't projected on, so their neighbours' counts and shares take in part of that weight.", "The d shell of Pu is wide enough to take in part of the neighbours' states, so its weight in the filled states can be too high.", "These states are calculated without spin–orbit coupling, which would split Br 4p.", "The remaining notes are on the crystal's structure and ground state.", "A partly filled 5f shell has several states in r²SCAN, and a calculation can end in one that is up to 0.1 eV per atom above the lowest, with another gap and another ranking of the magnetic orders. An order of the 5f electrons can distort a crystal far more here than it really does: in our tests it strained a cubic one by 3.5%.", "r²SCAN puts the filled 5f levels of plutonium too high and the empty ones too low, so the real gap may be much wider than r²SCAN's, as it was by 1.5 to 2 eV in our tests of three dioxides.", "With spin–orbit coupling a gap in r²SCAN+rVV10 is usually too narrow, so it needn't be nearer the real one than the gap without.", "r²SCAN+rVV10 can choose the wrong magnetic order, or give one to a crystal that really has none."], "caution": "The crystal's structure or ground state is in some doubt; see the notes after the results.", "values": {"filled_shells": {"Pu 6d": {"electrons_per_atom": 1.8, "centre_eV": null, "lower_mark_eV": null, "upper_mark_eV": -2.4}, "Pu 5f": {"electrons_per_atom": 5.3, "centre_eV": -0.65, "lower_mark_eV": -2.2, "upper_mark_eV": 0.0}, "H 1s": {"electrons_per_atom": 0.6, "centre_eV": -6.29, "lower_mark_eV": -6.4, "upper_mark_eV": -6.1}, "Br 4p": {"electrons_per_atom": 5.2, "centre_eV": -2.81, "lower_mark_eV": -4.5, "upper_mark_eV": -1.9}}, "shares_within_0.3_eV_of_the_valence_band_top_percent": {"Pu 5f": 95, "Br 4p": 4, "the rest": 1}, "shares_within_0.3_eV_of_the_conduction_band_bottom_percent": {"Pu 5f": 91, "Br 4p": 6, "Pu 6d": 1, "the rest": 1}, "shares_of_the_highest_filled_state_percent": {"Pu 5f": 90, "Br 4p": 9, "the rest": 1}, "shares_of_the_lowest_empty_state_percent": {"Pu 5f": 97, "Br 4p": 2, "the rest": 1}, "other_spins_edge_below_the_valence_band_top_eV": 1.71, "other_spins_edge_above_the_conduction_band_bottom_eV": 1.69, "top_and_bottom_have_opposite_spins": false}, "structure": {"cell": {"a": 6.274, "b": 7.352, "c": 7.966, "alpha": 92.28, "beta": 90.85, "gamma": 95.19}, "sites": [["Pu", "2i", 0.0067, 0.2451, 0.364], ["H", "2i", 0.4844, 0.7387, 0.8777], ["Br", "2i", 0.2464, 0.5946, 0.3787], ["Br", "2i", 0.2507, 0.0942, 0.6263], ["Br", "2i", 0.2714, 0.5971, 0.8832], ["Br", "2i", 0.2767, 0.1038, 0.1166]], "relaxed_in": "r²SCAN+rVV10", "starting_structure": "a calculated one from the Alexandria database"}, "ground_state": {"method": "r²SCAN+rVV10", "program": "our DFT code", "energy_above_hull_meV_per_atom": 57, "magnetic_order": "ferromagnetic", "kind_of_order_is_decided_in_this_method": false}, "notes_on_the_results": {"notes": ["Part of Pu 6d lies far down, among the s bands, which pull its lower mark down to −15.1 eV, and can pull its centre too, which comes out at −5.34 eV, so neither is given as a value.", "The remaining notes are on the crystal's structure and ground state.", "The crystal's relaxation began in space group C2/c with 12 atoms in the primitive cell, and didn't keep that symmetry.", "The ground state's moments on plutonium are the spins alone, without the orbital moments that spin–orbit coupling brings. The real moments on plutonium, and their order, may be quite different, or they may vanish.", "The magnetic order is undecided, since the lowest states are too close to rank with confidence.", "The gap depends on the order: in r²SCAN+rVV10 and on the same k-points, another state, with opposed spins and no net moment, has a gap that is 0.13 eV wider."]}, "run_times": {"this_property": ["Our DFT code, r²SCAN+rVV10 single point with density of states (24 atoms, 48 k-points, 252-point k-mesh for the density of states, spin-polarised): 26 min on 16 vCPUs (Intel Xeon)."]}}